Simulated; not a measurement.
{"material": "amorphous Dy₀.₇Zr₀.₃O₁.₄₁N₀.₁₆ on InSb", "family": "amorphous insulators on silicon, germanium and other cubic channels", "design": {"channel": "InSb", "host": "Dy", "guest": "Zr", "share": 0.3, "nitrogen": 0.1}, "what": "one periodic stack of amorphous Dy₀.₇Zr₀.₃O₁.₄₁N₀.₁₆ and InSb(001), with two interfaces", "formula": "Dy47In48Zr20N11O106Sb40", "method": "A stack is periodic, with two abrupt interfaces on InSb(001), and has no native oxide, interlayer, hydrogen or fixed charge. Both of the channel's faces end in In. The insulator has just enough extra anions to take the electrons of the faces' cut bonds. The insulator was melted and quenched between the faces by the learned potential PET-MAD, with every mass set to 25 u, under restraints that keep the channel whole, its back bonds free of anions, the anions apart and the film unpolarised. Then r²SCAN relaxed it for up to about eight steps at one k-point, with the channel's inner planes held, and lined up the two sides by the potentials at their atoms. The insulator's edges are medians over 6 cells of the glass alone, which PET-MAD quenched and r²SCAN relaxed. They are from PBE0 with 1/ε∞ of exact exchange, in one snapshot of PET-MAD's zero-point and 300 K vibrations. The channel's edges are HSE06's at r²SCAN's lattice, with the valence edge raised as spin–orbit coupling raises r²SCAN's. The code is our DFT code, but for the channel's lattice and spin–orbit shift and the glass's ε∞, which are VASP's.", "check_against_measurements": {"summary": "This method failed its check, against internal photoemission from one group on 12 channels and photoemission from seven groups on silicon. Between channels, a change in the insulator's conduction edge over the channel's valence edge was 0.68 eV off (root mean square), where 0.5 was allowed and predicting no change gives 0.70. A change of insulator was 0.69 eV off for electrons, against 0.64, and 0.87 for holes, against 0.92. Without silica, both were about twice as far off as predicting no change. Against internal photoemission, the conduction edges of insulators other than silica lay 0.5 eV too low on silicon, on average, and 0.5 eV too high on germanium. Barriers for holes were 0.7 eV too high on average, and Al₂O₃'s and HfO₂'s on silicon 0.9 to 2.3 eV too high. Nine of the alloy channels weren't compared, SiGe among them. The channel's gap, which the barrier for electrons subtracts, is unchecked, as are the density, the permittivity and the bonds.", "properties": {}}, "known_limit": "Where our DFT code holds a lanthanide's 4f shell in the core, it uses pslibrary's PAW files with an added f projector. That projector was set by agreement with VASP, so a repeat in VASP isn't wholly independent.", "caveats": ["The potential feels no long-range field, and it sets where the ions near the interface end up, and so the interface's dipole. Melting eight pairs again in r²SCAN moved their mean barriers by up to 0.7 eV, and the standard errors leave that out.", "A stack has a gap if r²SCAN gives it over 0.3 eV at its one k-point. The others are averaged in, and the mean is unsound if they are the majority.", "The learned potential treated Dy as Y. DFT has Dy with its 4f shell in the core, so the edges leave out any 4f levels.", "By our own rule, a cell is partly crystallised if its cations' strongest Bragg peak is over half a perfect crystal's. Glassy ones have 0.15 to 0.4 of it, and some lie between.", "The hybrid's gaps of these glasses can miss those of real films by about 2 eV either way. Silica's is 9.9 eV against a measured 8.9 (Afanas'ev and Stesmans, 2000)."], "caution": "Some of these results are doubtful; see the notes after them.", "this_stack": {"electron_barrier_ev": 2.973, "hole_barrier_ev": 1.634, "r2scan_gap_at_one_k_point_ev": 1.054}, "mean_of_all_stacks": {"electron_barrier_ev": 2.885, "hole_barrier_ev": 1.721, "percent_with_a_gap": 80.0}, "partly_crystallised": false, "strongest_bragg_peak_of_the_cations": 0.247, "mean_atom_of_the_channel_faces": {"bonds_to_insulator_anions": 2.062, "bonds_to_insulator_cations": 0.188, "bonds_along_the_face": 0.0, "share_with_under_four_bonds": 0.062}, "largest_force_left_ev_angstrom": 0.143, "quench_ps": 13.8, "structure_from_learned_potential": {"lattice_angstrom": [[13.113, 0.0, 0.0], [0.0, 13.113, 0.0], [0.0, 0.0, 33.948]], "sites_fractional": [["In", 0.9514, 0.9738, 0.4904], ["In", 0.3051, 0.257, 0.4957], ["In", 0.0895, 0.5299, 0.4702], ["In", 0.2333, 0.7589, 0.4749], ["In", 0.57, 0.0498, 0.4662], ["In", 0.7345, 0.2796, 0.4839], ["In", 0.421, 0.5069, 0.4771], ["In", 0.8739, 0.7096, 0.5072], ["Sb", 0.162, 0.3534, 0.4345], ["Sb", 0.3874, 0.1311, 0.4367], ["Sb", 0.1109, 0.9012, 0.4373], ["Sb", 0.3595, 0.6466, 0.4226], ["Sb", 0.6072, 0.4053, 0.4387], ["Sb", 0.8714, 0.1387, 0.4415], ["Sb", 0.6592, 0.8662, 0.4427], ["Sb", 0.9054, 0.6105, 0.4359], ["In", 0.0066, 0.255, 0.3888], ["In", 0.2526, 0.0051, 0.3871], ["In", 0.0054, 0.7576, 0.3875], ["In", 0.2481, 0.4963, 0.3824], ["In", 0.5086, 0.2613, 0.3871], ["In", 0.7541, 0.0035, 0.3883], ["In", 0.5189, 0.7694, 0.3875], ["In", 0.7508, 0.5019, 0.3877], ["Sb", 0.125, 0.125, 0.338], ["Sb", 0.375, 0.375, 0.338], ["Sb", 0.125, 0.625, 0.338], ["Sb", 0.375, 0.875, 0.338], ["Sb", 0.625, 0.125, 0.338], ["Sb", 0.875, 0.375, 0.338], ["Sb", 0.625, 0.625, 0.338], ["Sb", 0.875, 0.875, 0.338], ["In", 0.0, 0.0, 0.2897], ["In", 0.25, 0.25, 0.2897], ["In", 0.0, 0.5, 0.2897], ["In", 0.25, 0.75, 0.2897], ["In", 0.5, 0.0, 0.2897], ["In", 0.75, 0.25, 0.2897], ["In", 0.5, 0.5, 0.2897], ["In", 0.75, 0.75, 0.2897], ["Sb", 0.125, 0.375, 0.2414], ["Sb", 0.375, 0.125, 0.2414], ["Sb", 0.125, 0.875, 0.2414], ["Sb", 0.375, 0.625, 0.2414], ["Sb", 0.625, 0.375, 0.2414], ["Sb", 0.875, 0.125, 0.2414], ["Sb", 0.625, 0.875, 0.2414], ["Sb", 0.875, 0.625, 0.2414], ["In", 0.0, 0.25, 0.1931], ["In", 0.25, 0.0, 0.1931], ["In", 0.0, 0.75, 0.1931], ["In", 0.25, 0.5, 0.1931], ["In", 0.5, 0.25, 0.1931], ["In", 0.75, 0.0, 0.1931], ["In", 0.5, 0.75, 0.1931], ["In", 0.75, 0.5, 0.1931], ["Sb", 0.125, 0.125, 0.1448], ["Sb", 0.375, 0.375, 0.1448], ["Sb", 0.125, 0.625, 0.1448], ["Sb", 0.375, 0.875, 0.1448], ["Sb", 0.625, 0.125, 0.1448], ["Sb", 0.875, 0.375, 0.1448], ["Sb", 0.625, 0.625, 0.1448], ["Sb", 0.875, 0.875, 0.1448], ["In", 0.9794, 0.0177, 0.0973], ["In", 0.2453, 0.2554, 0.0947], ["In", 0.0022, 0.4929, 0.0956], ["In", 0.2609, 0.7401, 0.0983], ["In", 0.4991, 0.9989, 0.0967], ["In", 0.7529, 0.2523, 0.0936], ["In", 0.4981, 0.4996, 0.096], ["In", 0.7541, 0.746, 0.0945], ["Sb", 0.1144, 0.3651, 0.0399], ["Sb", 0.3724, 0.1237, 0.0485], ["Sb", 0.1197, 0.8782, 0.0636], ["Sb", 0.3876, 0.6323, 0.045], ["Sb", 0.617, 0.371, 0.0448], ["Sb", 0.8611, 0.1227, 0.0387], ["Sb", 0.6208, 0.8707, 0.0477], ["Sb", 0.8792, 0.6133, 0.0454], ["In", 0.0333, 0.1922, 0.9909], ["In", 0.2366, 0.9872, 0.0113], ["In", 0.0211, 0.7576, 0.0104], ["In", 0.2259, 0.5301, 0.0064], ["In", 0.5186, 0.2102, 0.9975], ["In", 0.6935, 0.0135, 0.9916], ["In", 0.5398, 0.7378, 0.9887], ["In", 0.724, 0.5141, 0.9959], ["O", 0.8448, 0.7735, 0.5976], ["O", 0.5845, 0.4537, 0.8431], ["O", 0.42, 0.7036, 0.9473], ["Dy", 0.0544, 0.2218, 0.8609], ["O", 0.4434, 0.778, 0.7438], ["O", 0.8133, 0.9362, 0.8078], ["Zr", 0.0486, 0.6941, 0.6795], ["O", 0.6113, 0.4442, 0.5469], ["Zr", 0.9671, 0.9031, 0.5832], ["Dy", 0.9967, 0.3321, 0.6367], ["Zr", 0.8588, 0.6181, 0.6118], ["O", 0.1883, 0.1758, 0.8943], ["Zr", 0.1971, 0.367, 0.5715], ["N", 0.5047, 0.2773, 0.5896], ["O", 0.8777, 0.4479, 0.6045], ["O", 0.6249, 0.9656, 0.5737], ["Dy", 0.4508, 0.3475, 0.7437], ["O", 0.1326, 0.6542, 0.9815], ["Zr", 0.415, 0.0748, 0.7819], ["O", 0.4835, 0.6578, 0.8411], ["O", 0.5354, 0.4887, 0.7646], ["Dy", 0.1619, 0.0566, 0.7792], ["Dy", 0.206, 0.3166, 0.7853], ["O", 0.6115, 0.6846, 0.7038], ["O", 0.7457, 0.8481, 0.7209], ["O", 0.1306, 0.6606, 0.5023], ["Zr", 0.3613, 0.1866, 0.5997], ["Zr", 0.4519, 0.4137, 0.5667], ["O", 0.5399, 0.5537, 0.9133], ["O", 0.1997, 0.6915, 0.6886], ["O", 0.298, 0.1605, 0.8039], ["Dy", 0.1163, 0.1266, 0.592], ["Dy", 0.4759, 0.8022, 0.8089], ["O", 0.012, 0.5878, 0.7179], ["O", 0.9446, 0.7555, 0.9566], ["O", 0.169, 0.9937, 0.84], ["Dy", 0.0078, 0.7971, 0.8962], ["O", 0.4093, 0.3444, 0.8074], ["Dy", 0.9881, 0.584, 0.9482], ["N", 0.702, 0.053, 0.6938], ["Dy", 0.2775, 0.8125, 0.7368], ["O", 0.8625, 0.9667, 0.6209], ["Dy", 0.5207, 0.3283, 0.6561], ["O", 0.1414, 0.724, 0.7636], ["Dy", 0.7659, 0.7701, 0.8284], ["Dy", 0.1604, 0.6903, 0.8315], ["O", 0.6715, 0.3953, 0.6538], ["O", 0.9275, 0.081, 0.7033], ["Dy", 0.6082, 0.1369, 0.5692], ["O", 0.6398, 0.1535, 0.5049], ["Zr", 0.6736, 0.5049, 0.7945], ["O", 0.7065, 0.5837, 0.5983], ["O", 0.5869, 0.8275, 0.9356], ["O", 0.9132, 0.109, 0.8502], ["O", 0.6313, 0.836, 0.6425], ["Zr", 0.6127, 0.5984, 0.5491], ["O", 0.0812, 0.6284, 0.8959], ["O", 0.741, 0.1187, 0.7745], ["O", 0.4292, 0.8274, 0.8788], ["O", 0.4455, 0.1329, 0.7268], ["O", 0.8905, 0.3231, 0.7619], ["O", 0.6737, 0.6574, 0.7872], ["Dy", 0.1966, 0.47, 0.8928], ["O", 0.2949, 0.8039, 0.808], ["Dy", 0.4972, 0.9621, 0.9124], ["Dy", 0.47, 0.6088, 0.7259], ["O", 0.0096, 0.6433, 0.6258], ["N", 0.7497, 0.2042, 0.5935], ["O", 0.1025, 0.466, 0.5272], ["O", 0.2642, 0.0601, 0.6187], ["O", 0.0229, 0.2906, 0.561], ["O", 0.106, 0.4243, 0.7593], ["O", 0.9644, 0.1726, 0.6172], ["O", 0.5442, 0.1643, 0.7965], ["Zr", 0.5646, 0.2988, 0.8298], ["O", 0.0147, 0.437, 0.9192], ["Dy", 0.7143, 0.8328, 0.5613], ["Zr", 0.0021, 0.7946, 0.7678], ["Dy", 0.8737, 0.0516, 0.9143], ["N", 0.3231, 0.3979, 0.6053], ["O", 0.2745, 0.6474, 0.5875], ["O", 0.8475, 0.849, 0.8817], ["O", 0.5924, 0.2746, 0.7127], ["O", 0.4366, 0.6627, 0.6652], ["Dy", 0.407, 0.5152, 0.8255], ["Dy", 0.9478, 0.5141, 0.8625], ["Dy", 0.6488, 0.0124, 0.8196], ["O", 0.2391, 0.8895, 0.9632], ["O", 0.8357, 0.3436, 0.5303], ["O", 0.6913, 0.2573, 0.8614], ["Dy", 0.7021, 0.5339, 0.8931], ["O", 0.1988, 0.8079, 0.8863], ["O", 0.2914, 0.3142, 0.7291], ["O", 0.6752, 0.6544, 0.9728], ["Dy", 0.0575, 0.9791, 0.689], ["O", 0.7174, 0.6894, 0.5237], ["N", 0.5714, 0.0872, 0.9617], ["Dy", 0.8707, 0.3177, 0.921], ["Dy", 0.172, 0.0249, 0.9186], ["O", 0.3065, 0.9829, 0.752], ["O", 0.7675, 0.1846, 0.9292], ["N", 0.3604, 0.3994, 0.5162], ["O", 0.081, 0.4572, 0.5982], ["O", 0.6777, 0.6974, 0.8835], ["Dy", 0.9538, 0.4894, 0.7653], ["O", 0.0891, 0.3127, 0.6888], ["O", 0.4419, 0.4461, 0.6882], ["O", 0.2234, 0.9087, 0.6818], ["Zr", 0.3975, 0.7154, 0.5615], ["Dy", 0.8075, 0.8437, 0.6601], ["Dy", 0.187, 0.5555, 0.735], ["Zr", 0.9638, 0.433, 0.5521], ["Zr", 0.6174, 0.1875, 0.9126], ["O", 0.08, 0.2025, 0.791], ["O", 0.5308, 0.3037, 0.9472], ["Zr", 0.9604, 0.9573, 0.8301], ["O", 0.6154, 0.05, 0.882], ["O", 0.1533, 0.103, 0.7144], ["O", 0.4659, 0.0702, 0.5971], ["O", 0.3608, 0.2242, 0.6582], ["Dy", 0.4383, 0.4432, 0.9355], ["O", 0.7924, 0.9451, 0.953], ["O", 0.4721, 0.6097, 0.5223], ["O", 0.6247, 0.8539, 0.8276], ["O", 0.264, 0.5722, 0.8517], ["Dy", 0.8213, 0.1271, 0.6518], ["O", 0.5643, 0.9829, 0.7599], ["Dy", 0.7666, 0.7818, 0.9328], ["Zr", 0.2385, 0.3328, 0.6732], ["O", 0.3317, 0.7873, 0.5201], ["O", 0.6812, 0.3388, 0.7857], ["Dy", 0.3237, 0.2383, 0.8656], ["O", 0.8115, 0.6686, 0.6647], ["N", 0.2514, 0.2157, 0.5527], ["Dy", 0.7478, 0.3566, 0.7147], ["N", 0.9759, 0.8242, 0.6978], ["O", 0.7922, 0.5081, 0.836], ["O", 0.4297, 0.9685, 0.8242], ["Dy", 0.5745, 0.8669, 0.7098], ["Dy", 0.108, 0.6383, 0.5688], ["Zr", 0.6138, 0.1231, 0.7331], ["O", 0.3345, 0.5619, 0.765], ["O", 0.1634, 0.2717, 0.6211], ["O", 0.5608, 0.7406, 0.576], ["O", 0.9327, 0.5978, 0.5508], ["O", 0.8722, 0.7193, 0.7756], ["Dy", 0.7632, 0.6734, 0.7305], ["O", 0.1759, 0.3416, 0.8483], ["O", 0.865, 0.614, 0.9051], ["O", 0.3852, 0.8468, 0.5977], ["Dy", 0.3205, 0.0598, 0.6894], ["N", 0.009, 0.96, 0.7708], ["O", 0.0931, 0.8071, 0.5822], ["O", 0.9184, 0.332, 0.8588], ["Dy", 0.999, 0.224, 0.7285], ["O", 0.979, 0.1901, 0.9313], ["O", 0.3359, 0.0091, 0.8989], ["N", 0.0139, 0.8071, 0.8296], ["O", 0.7717, 0.4417, 0.9432], ["O", 0.4866, 0.552, 0.5974], ["Dy", 0.7207, 0.3787, 0.5935], ["O", 0.0183, 0.9671, 0.8987], ["O", 0.0758, 0.9776, 0.6219], ["O", 0.2801, 0.5034, 0.9497], ["Dy", 0.8134, 0.2512, 0.814], ["Dy", 0.5895, 0.6636, 0.6405], ["O", 0.492, 0.2243, 0.8746], ["O", 0.3548, 0.3984, 0.886], ["Dy", 0.891, 0.1858, 0.5583], ["Zr", 0.521, 0.7061, 0.8968], ["O", 0.9944, 0.0398, 0.5488], ["O", 0.0324, 0.5666, 0.8138], ["N", 0.8817, 0.8643, 0.5273], ["Dy", 0.2247, 0.89, 0.6185], ["O", 0.4609, 0.9514, 0.6702], ["O", 0.7786, 0.5046, 0.7437], ["Zr", 0.2938, 0.9085, 0.8535], ["Zr", 0.5092, 0.9255, 0.6153], ["O", 0.1415, 0.0843, 0.9787], ["Dy", 0.2574, 0.7387, 0.9414], ["Dy", 0.8249, 0.9903, 0.7435], ["O", 0.2244, 0.482, 0.6782], ["Dy", 0.3368, 0.5542, 0.6392], ["O", 0.8698, 0.2822, 0.6801]]}, "structure_after_r2scan": {"lattice_angstrom": [[13.113, 0.0, 0.0], [0.0, 13.113, 0.0], [0.0, 0.0, 33.948]], "sites_fractional": [["In", 0.953, 0.9697, 0.492], ["In", 0.305, 0.2505, 0.4964], ["In", 0.0923, 0.5272, 0.4714], ["In", 0.2325, 0.7549, 0.4762], ["In", 0.572, 0.0432, 0.4682], ["In", 0.7358, 0.2762, 0.4861], ["In", 0.4273, 0.4994, 0.4777], ["In", 0.8768, 0.7043, 0.5087], ["Sb", 0.1608, 0.3499, 0.4343], ["Sb", 0.391, 0.1268, 0.4371], ["Sb", 0.1122, 0.8984, 0.438], ["Sb", 0.3591, 0.6413, 0.4242], ["Sb", 0.6111, 0.4007, 0.4388], ["Sb", 0.8702, 0.1344, 0.4426], ["Sb", 0.658, 0.8614, 0.4419], ["Sb", 0.9083, 0.6091, 0.4363], ["In", 0.0032, 0.2523, 0.3894], ["In", 0.2535, 0.0051, 0.3877], ["In", 0.0058, 0.757, 0.3876], ["In", 0.2468, 0.4945, 0.3826], ["In", 0.5085, 0.26, 0.3873], ["In", 0.7529, 0.0026, 0.3886], ["In", 0.5149, 0.7662, 0.3881], ["In", 0.7531, 0.5031, 0.3884], ["Sb", 0.125, 0.125, 0.338], ["Sb", 0.375, 0.375, 0.338], ["Sb", 0.125, 0.625, 0.338], ["Sb", 0.375, 0.875, 0.338], ["Sb", 0.625, 0.125, 0.338], ["Sb", 0.875, 0.375, 0.338], ["Sb", 0.625, 0.625, 0.338], ["Sb", 0.875, 0.875, 0.338], ["In", 0.0, 0.0, 0.2897], ["In", 0.25, 0.25, 0.2897], ["In", 0.0, 0.5, 0.2897], ["In", 0.25, 0.75, 0.2897], ["In", 0.5, 0.0, 0.2897], ["In", 0.75, 0.25, 0.2897], ["In", 0.5, 0.5, 0.2897], ["In", 0.75, 0.75, 0.2897], ["Sb", 0.125, 0.375, 0.2414], ["Sb", 0.375, 0.125, 0.2414], ["Sb", 0.125, 0.875, 0.2414], ["Sb", 0.375, 0.625, 0.2414], ["Sb", 0.625, 0.375, 0.2414], ["Sb", 0.875, 0.125, 0.2414], ["Sb", 0.625, 0.875, 0.2414], ["Sb", 0.875, 0.625, 0.2414], ["In", 0.0, 0.25, 0.1931], ["In", 0.25, 0.0, 0.1931], ["In", 0.0, 0.75, 0.1931], ["In", 0.25, 0.5, 0.1931], ["In", 0.5, 0.25, 0.1931], ["In", 0.75, 0.0, 0.1931], ["In", 0.5, 0.75, 0.1931], ["In", 0.75, 0.5, 0.1931], ["Sb", 0.125, 0.125, 0.1448], ["Sb", 0.375, 0.375, 0.1448], ["Sb", 0.125, 0.625, 0.1448], ["Sb", 0.375, 0.875, 0.1448], ["Sb", 0.625, 0.125, 0.1448], ["Sb", 0.875, 0.375, 0.1448], ["Sb", 0.625, 0.625, 0.1448], ["Sb", 0.875, 0.875, 0.1448], ["In", 0.9789, 0.0182, 0.0971], ["In", 0.246, 0.2535, 0.0939], ["In", 0.0027, 0.4901, 0.0943], ["In", 0.2629, 0.7388, 0.0984], ["In", 0.4986, 0.9979, 0.0957], ["In", 0.7537, 0.2522, 0.0928], ["In", 0.502, 0.4956, 0.0951], ["In", 0.7517, 0.747, 0.0942], ["Sb", 0.1134, 0.3598, 0.0388], ["Sb", 0.3644, 0.1151, 0.0467], ["Sb", 0.1168, 0.8739, 0.065], ["Sb", 0.388, 0.628, 0.0452], ["Sb", 0.6176, 0.3661, 0.0428], ["Sb", 0.8595, 0.1199, 0.038], ["Sb", 0.6166, 0.8672, 0.0468], ["Sb", 0.8743, 0.6109, 0.046], ["In", 0.0242, 0.1903, 0.9849], ["In", 0.2222, 0.9811, 0.0088], ["In", 0.0188, 0.7521, 0.0122], ["In", 0.2261, 0.526, 0.0064], ["In", 0.5122, 0.2025, 0.997], ["In", 0.6902, 0.0121, 0.9911], ["In", 0.5327, 0.731, 0.9874], ["In", 0.7274, 0.5088, 0.9935], ["O", 0.8473, 0.7695, 0.5984], ["O", 0.582, 0.4503, 0.8429], ["O", 0.4116, 0.7008, 0.9456], ["Dy", 0.0507, 0.2184, 0.863], ["O", 0.4443, 0.7725, 0.7432], ["O", 0.8176, 0.9299, 0.8071], ["Zr", 0.0453, 0.6911, 0.6799], ["O", 0.6163, 0.4365, 0.5459], ["Zr", 0.9696, 0.8967, 0.585], ["Dy", 0.0009, 0.3266, 0.6363], ["Zr", 0.8604, 0.6123, 0.612], ["O", 0.1848, 0.1673, 0.8956], ["Zr", 0.199, 0.3609, 0.5712], ["N", 0.5078, 0.2706, 0.59], ["O", 0.8812, 0.4426, 0.6048], ["O", 0.6254, 0.9596, 0.5736], ["Dy", 0.4539, 0.335, 0.7431], ["O", 0.1322, 0.65, 0.9855], ["Zr", 0.4195, 0.0719, 0.782], ["O", 0.4836, 0.6518, 0.8406], ["O", 0.5337, 0.482, 0.7644], ["Dy", 0.1651, 0.0557, 0.7778], ["Dy", 0.2031, 0.3124, 0.7854], ["O", 0.6117, 0.6783, 0.7042], ["O", 0.7442, 0.8421, 0.7215], ["O", 0.1311, 0.6568, 0.5041], ["Zr", 0.3632, 0.1834, 0.6007], ["Zr", 0.4566, 0.4059, 0.5667], ["O", 0.5328, 0.5475, 0.9135], ["O", 0.1951, 0.6922, 0.69], ["O", 0.3007, 0.1554, 0.8046], ["Dy", 0.1198, 0.1208, 0.592], ["Dy", 0.4784, 0.7955, 0.8083], ["O", 0.0102, 0.59, 0.721], ["O", 0.9435, 0.7545, 0.9587], ["O", 0.1656, 0.992, 0.8389], ["Dy", 0.9972, 0.7912, 0.8957], ["O", 0.4179, 0.3384, 0.8073], ["Dy", 0.9997, 0.5851, 0.9466], ["N", 0.7063, 0.0468, 0.6934], ["Dy", 0.2789, 0.8092, 0.7377], ["O", 0.8666, 0.9623, 0.6227], ["Dy", 0.5273, 0.3256, 0.6559], ["O", 0.1434, 0.7197, 0.7659], ["Dy", 0.7691, 0.7642, 0.8292], ["Dy", 0.1662, 0.6913, 0.8326], ["O", 0.6774, 0.392, 0.6538], ["O", 0.9305, 0.0773, 0.7037], ["Dy", 0.6108, 0.1317, 0.5701], ["O", 0.6401, 0.1498, 0.5058], ["Zr", 0.6721, 0.5006, 0.7931], ["O", 0.7097, 0.5757, 0.5979], ["O", 0.5821, 0.8208, 0.9353], ["O", 0.9076, 0.1061, 0.8481], ["O", 0.6316, 0.8299, 0.6424], ["Zr", 0.6156, 0.5911, 0.5493], ["O", 0.1063, 0.6472, 0.9029], ["O", 0.7445, 0.1118, 0.7732], ["O", 0.4291, 0.8224, 0.8765], ["O", 0.4475, 0.1353, 0.7278], ["O", 0.891, 0.3201, 0.7615], ["O", 0.6723, 0.6525, 0.787], ["Dy", 0.1972, 0.4644, 0.8913], ["O", 0.2984, 0.8023, 0.8069], ["Dy", 0.4986, 0.9554, 0.9085], ["Dy", 0.47, 0.602, 0.7251], ["O", 0.0099, 0.6348, 0.6267], ["N", 0.7531, 0.1992, 0.5939], ["O", 0.1052, 0.4588, 0.527], ["O", 0.267, 0.056, 0.62], ["O", 0.0255, 0.2862, 0.562], ["O", 0.1059, 0.4252, 0.7606], ["O", 0.9682, 0.1675, 0.6173], ["O", 0.551, 0.1588, 0.797], ["Zr", 0.5649, 0.2945, 0.8305], ["O", 0.0302, 0.447, 0.914], ["Dy", 0.7155, 0.8264, 0.5624], ["Zr", 0.0028, 0.7856, 0.7682], ["Dy", 0.8548, 0.0262, 0.9085], ["N", 0.3258, 0.3897, 0.6047], ["O", 0.2792, 0.6404, 0.5869], ["O", 0.8367, 0.852, 0.8841], ["O", 0.5987, 0.269, 0.7119], ["O", 0.4392, 0.6573, 0.6641], ["Dy", 0.408, 0.5104, 0.8234], ["Dy", 0.9401, 0.5055, 0.8628], ["Dy", 0.6525, 0.0047, 0.8179], ["O", 0.2226, 0.8815, 0.9615], ["O", 0.8388, 0.3384, 0.5308], ["O", 0.6985, 0.2665, 0.8676], ["Dy", 0.6894, 0.5246, 0.8904], ["O", 0.2024, 0.8153, 0.8835], ["O", 0.2927, 0.3124, 0.7299], ["O", 0.6712, 0.6486, 0.9735], ["Dy", 0.0588, 0.9745, 0.6896], ["O", 0.7201, 0.6838, 0.5242], ["N", 0.564, 0.0791, 0.9608], ["Dy", 0.8398, 0.2986, 0.9131], ["Dy", 0.168, 0.0115, 0.9159], ["O", 0.3103, 0.9808, 0.7528], ["O", 0.7607, 0.1625, 0.9319], ["N", 0.365, 0.3914, 0.5161], ["O", 0.0848, 0.454, 0.5981], ["O", 0.6757, 0.6887, 0.8845], ["Dy", 0.9551, 0.4889, 0.7674], ["O", 0.092, 0.3132, 0.6893], ["O", 0.446, 0.4405, 0.6883], ["O", 0.2252, 0.9068, 0.6831], ["Zr", 0.3996, 0.7126, 0.5613], ["Dy", 0.8064, 0.8393, 0.6606], ["Dy", 0.1885, 0.5537, 0.7346], ["Zr", 0.9665, 0.428, 0.5525], ["Zr", 0.612, 0.1777, 0.9128], ["O", 0.0801, 0.199, 0.7899], ["O", 0.5267, 0.2963, 0.947], ["Zr", 0.9698, 0.9563, 0.8276], ["O", 0.6254, 0.0427, 0.881], ["O", 0.1565, 0.1017, 0.7136], ["O", 0.4678, 0.0666, 0.5982], ["O", 0.3629, 0.2207, 0.659], ["Dy", 0.4326, 0.4354, 0.9357], ["O", 0.7847, 0.9336, 0.9545], ["O", 0.4728, 0.6014, 0.5237], ["O", 0.6275, 0.8471, 0.8272], ["O", 0.2659, 0.5677, 0.8507], ["Dy", 0.8248, 0.1221, 0.6519], ["O", 0.5647, 0.9784, 0.7588], ["Dy", 0.7627, 0.7728, 0.9342], ["Zr", 0.2414, 0.3296, 0.6737], ["O", 0.3359, 0.7845, 0.5195], ["O", 0.6809, 0.3319, 0.7873], ["Dy", 0.32, 0.2272, 0.8663], ["O", 0.8095, 0.6627, 0.6644], ["N", 0.2516, 0.2087, 0.5532], ["Dy", 0.7522, 0.3518, 0.7139], ["N", 0.9723, 0.8208, 0.6977], ["O", 0.7864, 0.5055, 0.8361], ["O", 0.4391, 0.9664, 0.8249], ["Dy", 0.5735, 0.8589, 0.7097], ["Dy", 0.1113, 0.6313, 0.5708], ["Zr", 0.6179, 0.117, 0.7322], ["O", 0.3347, 0.5631, 0.7649], ["O", 0.166, 0.2664, 0.6214], ["O", 0.5628, 0.7316, 0.5762], ["O", 0.9356, 0.5928, 0.5513], ["O", 0.8724, 0.7103, 0.7768], ["Dy", 0.7641, 0.6691, 0.7306], ["O", 0.1786, 0.3311, 0.8486], ["O", 0.8843, 0.6295, 0.9016], ["O", 0.3869, 0.8427, 0.5978], ["Dy", 0.3221, 0.0577, 0.6898], ["N", 0.016, 0.9527, 0.769], ["O", 0.0949, 0.7994, 0.5851], ["O", 0.9165, 0.3283, 0.8561], ["Dy", 0.9998, 0.2213, 0.7274], ["O", 0.9703, 0.1981, 0.9266], ["O", 0.3368, 0.0063, 0.8976], ["N", 0.0101, 0.8041, 0.8296], ["O", 0.7737, 0.4409, 0.939], ["O", 0.4944, 0.5385, 0.5991], ["Dy", 0.7251, 0.3743, 0.5931], ["O", 0.0109, 0.962, 0.8968], ["O", 0.0787, 0.9725, 0.6226], ["O", 0.2766, 0.4971, 0.9495], ["Dy", 0.8152, 0.245, 0.8118], ["Dy", 0.593, 0.6565, 0.6407], ["O", 0.4929, 0.2134, 0.8737], ["O", 0.3535, 0.3878, 0.8862], ["Dy", 0.8946, 0.1799, 0.559], ["Zr", 0.5159, 0.7008, 0.8965], ["O", 0.997, 0.034, 0.5497], ["O", 0.0335, 0.5626, 0.8179], ["N", 0.8838, 0.8595, 0.5286], ["Dy", 0.227, 0.8856, 0.6203], ["O", 0.4619, 0.9476, 0.6709], ["O", 0.7779, 0.4993, 0.744], ["Zr", 0.2965, 0.9094, 0.8512], ["Zr", 0.5096, 0.9222, 0.6158], ["O", 0.1293, 0.0773, 0.9755], ["Dy", 0.2443, 0.7299, 0.9379], ["Dy", 0.8281, 0.9832, 0.7428], ["O", 0.2308, 0.4797, 0.6785], ["Dy", 0.3428, 0.5462, 0.6379], ["O", 0.8753, 0.2774, 0.6801]]}, "definitions": "The barrier for holes is the channel's valence edge less the insulator's, and that for electrons is the insulator's conduction edge less the channel's. By our own rule, the glass's valence edge passes over one filled level for every 20 anions, which in oxides usually puts it 0.2 to 0.7 eV under the highest, and with nitrogen can put it further. Its conduction edge passes over up to as many empty levels that are spread over fewer than ten atoms.", "notes_on_the_results": {"caveats": ["The channel has next to no gap in this calculation, and any that the real one has would lower the barrier for electrons."]}, "run_times": ["r²SCAN and HSE06 on the channel's crystal in our DFT code (8 atoms): 59 s on 16 vCPUs (AMD EPYC).", "melt, quench and vibrations of the glass with PET-MAD, 6 runs (103 atoms): 1,175 to 1,328 s each on 4 vCPUs (Intel Xeon).", "r²SCAN relaxation of the glass in our DFT code, 6 runs (103 atoms): 231 to 883 s each on 16 vCPUs (AMD EPYC, Intel Xeon).", "levels of the glass in our DFT code, once with HSE06 and twice with dielectric-dependent PBE0, 6 runs (103 atoms): 333 to 841 s each on 16 vCPUs (AMD EPYC, Intel Xeon).", "melt and quench of the insulator on the channel with PET-MAD, 10 runs (272 atoms): 705 to 1,383 s each on 16 vCPUs (AMD EPYC, Intel Xeon).", "r²SCAN relaxation of the stack in our DFT code, 10 runs (272 atoms): 564 to 2,180 s each on 16 vCPUs (Intel Xeon)."]}